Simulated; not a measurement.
{"formula": "CaGa2O4", "space_group": "P2_1/c", "property": "point defect", "of": {"defect": "Cr on Ga's site", "site": ["Ga", "4e", 0.2356, 0.059, 0.3698]}, "method": {"name": "r²SCAN supercell at one k-point, searched from several starting structures in PBEsol, corrected for its size, and set against HSE06's band edges", "program": "VASP 6.6.1, with our DFT code for the band edges and the permittivity, and pydefect 0.10.1 for the correction", "known_error": "Twenty-nine levels of Ti to Cu, nearly all in tetrahedral semiconductors, were 0.2 eV from measured ones on average, but both in gaps of over 3.5 eV were 0.8 too high; formation energies were 0.5 eV off for Schottky and Frenkel pairs, nearly all in halides, and a like calculation of neutral oxygen vacancies was 0.8 eV off."}, "notes": ["Charges from +3 to −1 were calculated, in a supercell of 112 atoms whose images lie 11.9 Å apart. There, at one mean-value k-point, away from Γ, VASP relaxed 34 defect structures with PBEsol, and then, with r²SCAN, the best at each charge that the defect held. A relaxation stops, often at its first step in the second functional, once it is predicted to gain under 4 meV more in the first or 8 meV in the second, and that gain is counted. One that runs out of steps may have up to 50 meV left. The size correction (after Kumagai and Oba) uses a static permittivity of 9.2 to 11.5 by axis. Of the four sites that Ga has, only three were calculated.", "The remaining notes are on the crystal's structure and ground state.", "The gap in r²SCAN is typically 20 to 30% too narrow, by our tests."], "caution": "Some of these results are doubtful; see the notes after them.", "values": {"host_band_gap_eV": 4.88, "stable_charges": [3, 2, 1, 0, -1], "transition_levels": [{"charges": "+3/+2", "above_valence_band_eV": 0.98, "below_conduction_band_eV": 3.9}, {"charges": "+2/+1", "above_valence_band_eV": 1.52, "below_conduction_band_eV": 3.36}, {"charges": "+1/0", "above_valence_band_eV": 3.5, "below_conduction_band_eV": 1.38}, {"charges": "0/-1", "above_valence_band_eV": 4.67, "below_conduction_band_eV": 0.21}], "formation_energy_with_fermi_level_at_valence_band_top_eV": {"+3": -4.38, "+2": -3.4, "+1": -1.88, "0": 1.63, "-1": 6.3}, "formation_energy_with_fermi_level_in_mid_gap_eV": 0.56, "growth_for_these_energies": {"favours_the_defect": "most", "chemical_potentials_from_elements_at_0_K_eV": {"Cr": -1.09, "Ga": -0.14}, "in_equilibrium_with": ["solid CaGa₄O₇ from the Materials Project", "solid Ca₃Ga₄O₉ from the Materials Project", "solid CaCr₂O₄ from the Materials Project"]}, "unpaired_electrons": {"+3": 0, "+2": 1, "+1": 2, "0": 3, "-1": 4}, "capture_of_a_carrier": {"charge_before": 2, "captures": "electron", "zero_phonon_line_eV": 3.36, "relaxation_energy_eV": 1.3, "mean_phonon_energy_meV": 74, "huang_rhys_factor": null, "classical_barrier_to_nonradiative_capture_eV": 0.81, "emission_peak_if_radiative_eV": 2.05, "emission_width_at_300_K_eV": 0.77}}, "structure": {"cell": {"a": 7.967, "b": 8.807, "c": 10.588, "beta": 94.86}, "sites": [["Ca", "4e", -0.0009, 0.2127, 0.1297], ["Ca", "4e", 0.4615, 0.236, 0.1468], ["Ga", "4e", 0.1749, 0.554, 0.1392], ["Ga", "4e", 0.2356, 0.059, 0.3698], ["Ga", "4e", 0.2898, 0.6096, 0.6177], ["Ga", "4e", 0.3011, 0.0951, 0.8907], ["O", "4e", 0.029, 0.5285, 0.825], ["O", "4e", 0.1362, 0.7426, 0.0702], ["O", "4e", 0.2085, 0.0703, 0.044], ["O", "4e", 0.2317, 0.2454, 0.2856], ["O", "4e", 0.2753, 0.0848, 0.5411], ["O", "4e", 0.2752, 0.587, 0.303], ["O", "4e", 0.3723, 0.5633, 0.7819], ["O", "4e", 0.4871, 0.6639, 0.5525]], "relaxed_in": "r²SCAN", "starting_structure": "a measured one from the Crystallography Open Database"}, "ground_state": {"method": "r²SCAN", "program": "our DFT code", "energy_above_hull_meV_per_atom": 1, "magnetic_order": "none"}, "notes_on_the_results": {"notes": ["Aligned by the mean electrostatic potential, HSE06's valence-band top lies 0.77 eV below r²SCAN's, and its conduction-band bottom 0.35 eV above r²SCAN's, whose gap is 3.76 eV with the supercell's settings. Unless it is said below, a deep level stays put while those edges move, so its depth changes by that edge's shift.", "At a charge of +3, it has 4 O at 1.63 to 1.67 Å, where Ga had 4 O at 1.83 to 1.87 Å. At a charge of +2, with one unpaired electron and 90% of the atoms' spin on one Cr, it has 4 O at 1.69 to 1.73 Å, where Ga had 4 O at 1.83 to 1.87 Å. At a charge of +1, with two unpaired electrons and 95% of the atoms' spin on one Cr, it has 4 O at 1.77 to 1.79 Å, where Ga had 4 O at 1.83 to 1.87 Å. At a charge of 0, with three unpaired electrons and 95% of the atoms' spin on one Cr, it has 4 O at 1.87 to 1.91 Å, where Ga had 4 O at 1.83 to 1.87 Å. At a charge of −1, with four unpaired electrons and 95% of the atoms' spin on one Cr, it has 4 O at 1.92 to 2.18 Å, where Ga had 4 O at 1.83 to 1.87 Å, and lies 0.3 Å off the site.", "These energies put the crystal 1 meV per atom above its competing phases of other formulas, which is within the functional's error, so it is taken as level with them, which narrows the chemical potentials' range or fixes them.", "At a charge of +2 the defect can capture an electron from the conduction-band bottom, which frees 3.36 eV. The atoms then move, by 4.3 amu^½ Å in mass-weighted distance, and give 1.30 eV to phonons, so the emission peaks at 2.05 eV. Of that relaxation, 0.35 eV is the correction for the cell's size, mostly for the ions' polarisation beyond it. The motion and its forces are only those within the cell. By the forces that set off that motion, the phonons' mean energy is 74 meV, and so the Huang–Rhys factor is 18. That makes the band 0.73 eV wide at half its height in the cold, and 0.77 eV at 300 K. The two states' parabolas cross 0.81 eV up, which is the classical barrier to capture without light. Any error in HSE06's gap passes into these energies. Stiff modes rule the phonons' mean energy, and far softer ones the atoms' motion, so that Huang–Rhys factor can't be trusted. This isn't the light of a transition within Cr's own d or f shells, which wasn't calculated. In our tests in GaN, this method's emission peaks were 0.15 to 0.9 eV too low.", "At a charge of +1 and −1 at least one starting structure didn't settle, or rearranged the whole cell, and is left out. It didn't settle on every site, so a lower one may have been missed. Where Cr has a partly filled d or f shell, its levels are less sure, since r²SCAN misplaces such a shell.", "O₂ is taken as no richer than at 1000 K and 1 bar, and all else is at 0 K. With the Fermi level less than 1.88 eV above the valence-band top its energy is below zero, so it would form until it had pushed the Fermi level back.", "The level (0/−1) lies inside r²SCAN's own conduction band, and would leave the gap if it moved with that edge to HSE06's. By this method, the last hole at a charge of +3 is bound hardly more deeply, if at all, than one that traps itself in the perfect crystal, which gains 1.22 eV with its self-interaction avoided. So it may belong or pass to the host, and that charge may not be stable. Only the nearest neighbours are listed, so longer bonds may be left out. HSE06 often makes so wide a gap too narrow, by a few tenths of an eV or, in the widest, by over 2 eV, so levels may lie further from one edge or both than is given, and one just inside the true gap may be missed. The edges' error also passes into the formation energies of charged states, and of those with a shallow or localised carrier.", "Another form of this crystal is 3 meV per atom lower, so this one may be unstable to a distortion that this supercell can't hold."]}, "run_times": {"this_property": ["Our DFT code, r²SCAN single point (56 atoms, 18 k-points): 14 s on 16 vCPUs (AMD EPYC).", "Our DFT code, HSE06 single point (56 atoms, 8 k-points): 2.6 min on 32 vCPUs (AMD EPYC).", "Our DFT code, r²SCAN single point with band energies (56 atoms, 36 k-points, bands at 4 k-points): 22 s on 16 vCPUs (AMD EPYC).", "Our DFT code, r²SCAN DFPT Γ-point phonons, permittivity and Born charges with their ground state (56 atoms, 18 k-points, further k-points of its own for the field's response): 12 min on 16 vCPUs (AMD EPYC).", "pydefect, finite-size charge corrections, 27 runs: 2 to 3 s each on 4 vCPUs (AMD EPYC), summing to 65 s.", "Its runs, timed or not, include those on the perfect crystal, and any on an element, but not those behind its hull of competing phases."]}}